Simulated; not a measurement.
{"formula": "AgZnGaTe3", "space_group": "Cm", "property": "point defect", "of": {"defect": "Ag vacancy"}, "method": {"name": "r²SCAN+rVV10 supercell at one k-point, searched from several starting structures in PBEsol, corrected for its size, and set against HSE06's band edges", "program": "VASP 6.6.1, with our DFT code for the band edges and the permittivity, and pydefect 0.10.1 for the correction", "known_error": "This sort of defect wasn't checked systematically, but donors' levels deeper than 0.1 eV were 0.4 eV from measured ones on average, and anion vacancies' 0.6 eV; formation energies were 0.5 eV off for Schottky and Frenkel pairs, nearly all in halides, and a like calculation of neutral oxygen vacancies was 0.8 eV off."}, "notes": ["The remaining notes are on the crystal's structure and ground state.", "r²SCAN+rVV10 puts Cu's and Ag's filled d levels too high, so such a compound's gap is typically 0.6 to 1.1 eV too narrow, and can close.", "With spin–orbit coupling a gap in r²SCAN+rVV10 is usually too narrow, so it needn't be nearer the real one than the gap without."], "caution": "Some of these results are doubtful; see the notes after them.", "values": {"host_band_gap_eV": 0.98, "stable_charges": [0, -1], "transition_levels": [{"charges": "0/-1", "above_valence_band_eV": 0.03, "below_conduction_band_eV": 0.94, "kind": "shallow acceptor"}], "formation_energy_with_fermi_level_at_valence_band_top_eV": {"0": 0.44, "-1": 0.47}, "formation_energy_with_fermi_level_in_mid_gap_eV": -0.01, "growth_for_these_energies": {"favours_the_defect": "most", "chemical_potentials_from_elements_at_0_K_eV": {"Ag": -0.17}, "in_equilibrium_with": ["the phases into which the crystal would decompose, in its place", "elemental Te", "solid ZnTe from the Materials Project", "solid AgGaTe₂ from the Materials Project", "solid ZnGa₂Te₄ from the Materials Project"]}, "opposite_growth": {"chemical_potentials_from_elements_at_0_K_eV": {"Ag": 0.0}, "in_equilibrium_with": ["the phases into which the crystal would decompose, in its place", "elemental Ag"], "adds_to_formation_energy_eV": 0.18}}, "structure": {"cell": {"a": 14.475, "b": 4.325, "c": 6.264, "beta": 115.54}, "sites": [["Ag", "2a", 0, 0, 0], ["Zn", "2a", 0.3327, 0, 0.3272], ["Ga", "2a", 0.6645, 0, 0.6748], ["Te", "2a", 0.1719, 0, 0.4286], ["Te", "2a", 0.4971, 0, 0.7254], ["Te", "2a", 0.8269, 0, 0.0819]], "relaxed_in": "r²SCAN+rVV10", "starting_structure": "a calculated one, made by putting other elements into a structure from the Materials Project or the Crystallography Open Database and relaxing it with the learned potential PET-OMat"}, "ground_state": {"method": "r²SCAN+rVV10", "program": "our DFT code", "energy_above_hull_meV_per_atom": 17, "magnetic_order": "none"}, "notes_on_the_results": {"notes": ["Charges from +1 to −1 were calculated, in a supercell of 48 atoms whose images lie 10.7 Å apart. There, at one mean-value k-point, away from Γ, VASP relaxed six defect structures with PBEsol, and then, with r²SCAN+rVV10, the best at each charge that the defect held. A relaxation stops, often at its first step in the second functional, once it is predicted to gain under 4 meV more in the first or 8 meV in the second, and that gain is counted. One that runs out of steps may have up to 50 meV left. The size correction (after Kumagai and Oba) uses a static permittivity of 10.5 to 11.2 by axis, from our DFT code's perturbation theory with r²SCAN. That functional gives this crystal a direct gap of only 0.53 eV, so the permittivity is a rough one, from a coarse k-mesh that avoids the points of high symmetry.", "Aligned by the mean electrostatic potential, HSE06's valence-band top lies 0.27 eV below r²SCAN+rVV10's, and its conduction-band bottom 0.22 eV above r²SCAN+rVV10's, whose gap is 0.49 eV with the supercell's settings. These values leave out spin–orbit coupling, which narrows the ground state's gap by 0.11 eV. Unless it is said below, a deep level stays put while those edges move, so its depth changes by that edge's shift.", "The level (0/−1) is shallow: no deeper state of its hole was found by a search that began in PBEsol, and a hydrogen-like model with a calculated band mass of 0.29 free-electron masses binds it by roughly 0.033 eV.", "At a charge of −1, its 4 nearest Te (at first 2.76 Å away) move about 0.2 Å inwards.", "These energies put the crystal 17 meV per atom above its competing phases of other formulas, which is within the functional's error, so it is taken as level with them, which narrows the chemical potentials' range or fixes them.", "With the Fermi level less than 0.50 eV below the conduction-band bottom its energy is below zero, so it would form until it had pushed the Fermi level back."]}, "run_times": {"this_property": ["Our DFT code, r²SCAN single point, 2 runs (6 atoms): 7 s (48 k-points) and 25 s (192 k-points) on 4 vCPUs (Intel Xeon).", "Our DFT code, r²SCAN single point with band energies, 3 runs (6 atoms, 135 k-points): from 12 s (bands at 4 k-points) to 43 s (bands at 204 k-points) on 4 vCPUs (Intel Xeon 6975P-C), summing to 71 s.", "Our DFT code, HSE06 single point with band energies (6 atoms, 100 k-points, bands at 3 k-points): 87 s on 16 vCPUs (AMD EPYC).", "Our DFT code, HSE06 single point (6 atoms, 100 k-points): 37 s on 16 vCPUs (AMD EPYC 9R45).", "Our DFT code, r²SCAN DFPT permittivity and Born charges with their ground state (6 atoms, 48 k-points): 2.8 min on 4 vCPUs (AMD EPYC 9R45).", "Our DFT code, r²SCAN DFPT Γ-point phonons with their ground state (6 atoms, 48 k-points): 9.1 min on 4 vCPUs (AMD EPYC 9R45).", "pydefect, finite-size charge corrections, 6 runs: 2 s each on 4 vCPUs, summing to 12 s.", "Its runs, timed or not, include those on the perfect crystal, and any on an element, but not those behind its hull of competing phases."]}}